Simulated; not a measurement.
{"formula": "CaMnO2", "space_group": "P4/mmm", "property": "orbital make-up of the electronic states", "method": {"name": "r²SCAN+U (U = 1.7 eV on Mn), with Löwdin's projections of the states", "program": "our DFT code", "known_error": "In our tests on eleven compounds of Cr to Ni, VASP's U, which acts on other orbitals than our DFT code's, gave the d states 1 to 9 points more of the valence edge, in one made the lowest empty state another band's, and moved the d states' centre up by up to 0.4 eV and the anion's p down by up to 0.6 in the five where those were compared, while another choice of orbitals often changes a share by 10 to 60% of itself."}, "notes": ["Our DFT code projects the states on free atoms' orbitals, made orthogonal by Löwdin's method, and our own script averages over energy, so counts and shares are approximate.", "A shell's centre is the mean energy of the middle 80% of its filled states, over all its element's atoms, and its marks are the means around their 10% and 90% points. Its count includes its share of the bonds, so a formally empty shell has one too.", "What a shell has below the lowest energy that is counted, as in the 2s bands of N, O and F, is left out, so its count can be short.", "Energies are from the valence-band top, and states are counted down to −12 eV. A shell may have gaps between its marks, so its centre is a mean and needn't be a level. Weight in a distant band can pull a mark far out, and the centre too.", "The U lowers the filled states of the shell that it acts on and raises the empty ones, so these figures depend on its size.", "The shares of the highest filled and the lowest empty state are means over any states that are degenerate with them. Those within 0.3 eV can differ, since a flatter band nearby can outweigh that state.", "The empty d shell of Ca is projected on for the shares, and not for the counts.", "The d shell of Ca is wide enough to take in part of the neighbours' states, so its weight in the filled states can be too high.", "The remaining notes are on the crystal's structure and ground state.", "In our tests on oxides of divalent Mn or Ni, the gap in r²SCAN with a U was mostly too narrow, by up to 1.8 eV.", "r²SCAN+U can choose the wrong magnetic order, or give one to a crystal that really has none."], "caution": "Some of these results are doubtful; see the notes after them.", "structure": {"cell": {"a": 3.274, "c": 4.606}, "sites": [["Ca", "1a", 0, 0, 0], ["Mn", "1d", 0.5, 0.5, 0.5], ["O", "1b", 0, 0, 0.5], ["O", "1c", 0.5, 0.5, 0]], "relaxed_in": "r²SCAN+U (U = 1.7 eV on Mn)", "starting_structure": "a calculated one from the Materials Project"}, "values": {"filled_shells": {"Mn 3d": {"electrons_per_atom": 5.2, "centre_eV": -2.49, "lower_mark_eV": -4.0, "upper_mark_eV": -0.3}, "O 2p": {"electrons_per_atom": 5.3, "centre_eV": -2.33, "lower_mark_eV": -4.0, "upper_mark_eV": -0.7}}, "shares_within_0.3_eV_of_the_valence_band_top_percent": {"O 2p": 52, "Mn 3d": 45, "Ca 3d": 1, "the rest": 3}, "shares_within_0.3_eV_of_the_conduction_band_bottom_percent": {"O 2p": 4, "Ca 3d": 1, "the rest": 95}, "shares_of_the_highest_filled_state_percent": {"O 2p": 58, "Mn 3d": 38, "Ca 3d": 1, "the rest": 3}, "shares_of_the_lowest_empty_state_percent": {"O 2p": 1, "Ca 3d": 1, "the rest": 98}}, "ground_state": {"method": "r²SCAN+U", "program": "our DFT code", "energy_above_hull_meV_per_atom": 42, "magnetic_order": "antiferromagnetic"}, "notes_on_the_results": {"notes": ["The rest of the states lies in shells that aren't named, such as most elements' outer s, or in no orbital, as between the atoms. At the conduction-band bottom it is so large that the named shells are a poor description. Most metals' empty p shells aren't projected on, so their neighbours' counts and shares take in part of that weight.", "The remaining notes are on the crystal's structure and ground state.", "Another structure of this formula, one from the Materials Project in space group Pmmn, lies 23 meV per atom below the crystal."]}, "run_times": {"this_property": ["Our DFT code, r²SCAN+U single point with density of states, 2 runs (8 atoms, 200 k-points, 2,057-point k-mesh for the density of states, spin-polarised): 11 to 25 s each on 16 vCPUs.", "Of these, the runs added for the analysis of the shells (methods run: r²SCAN+U) used 2.9 vCPU-minutes.", "Of these, the runs added for the analysis of the band edges (methods run: r²SCAN+U) used 6.7 vCPU-minutes.", "A calculation may also rest on runs that weren't added for it."]}}